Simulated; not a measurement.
{"formula": "Ca3Ir2As3", "space_group": "Cmcm", "property": "orbital make-up of the electronic states", "method": {"name": "r²SCAN, with Löwdin's projections of the states", "program": "our DFT code", "known_error": "In our tests on 61 crystals, our DFT code and VASP agreed within 0.05 eV on a centre and 1 point on a share nine times in ten, but another choice of orbitals often changes a share by 10 to 60% of itself, and typically moves a centre by 0.1 eV, or by 0.3 for an early metal's d and 0.7 for a metal's p."}, "notes": ["Our DFT code projects the states on free atoms' orbitals, made orthogonal by Löwdin's method, and our own script averages over energy, so counts and shares are approximate.", "A shell's centre is the mean energy of the middle 80% of its filled states, over all its element's atoms, and its marks are the means around their 10% and 90% points. Its count includes its share of the bonds, so a formally empty shell has one too.", "Energies are from the Fermi level, and states are counted down to −12 eV, or −17 for As 4s and As 4p. A shell may have gaps between its marks, so its centre is a mean and needn't be a level. Weight in a distant band can pull a mark far out, and the centre too.", "Densities of states are of both spins, and are converged to about 5%, except beside narrow peaks and in dips. Those at the Fermi level are averaged over about 0.1 eV, so beside a steep edge they take in its tail.", "The rest of the states lies in shells that aren't named, such as most elements' outer s, or in no orbital, as between the atoms. Most metals' empty p shells aren't projected on, so their neighbours' counts and shares take in part of that weight.", "The empty d shell of Ca is projected on for the shares, and not for the counts.", "The d shell of Ca is wide enough to take in part of the neighbours' states, so its weight at the Fermi level can be too high.", "These states are calculated without spin–orbit coupling, which would split Ir 5d."], "values": {"filled_shells": {"Ir 5d": {"electrons_per_atom": 8.3, "centre_eV": -2.78, "lower_mark_eV": -5.0, "upper_mark_eV": -1.0}, "As 4s": {"electrons_per_atom": 1.7, "centre_eV": -11.61, "lower_mark_eV": -12.7, "upper_mark_eV": -7.2}, "As 4p": {"electrons_per_atom": 4.0, "centre_eV": -3.72, "lower_mark_eV": -5.9, "upper_mark_eV": -0.9}}, "states_at_the_fermi_level_per_eV_per_atom": 0.46, "mean_states_per_eV_per_atom_in_ranges_from_the_fermi_level": {"−1.5 to 0 eV": 0.56, "−0.3 to 0 eV": 0.44, "0 to 0.3 eV": 0.45, "0 to 1.5 eV": 0.38}, "shares_at_the_fermi_level_percent": {"Ir 5d": 36, "As 4p": 30, "Ca 3d": 23, "As 4s": 2, "the rest": 10}, "states_at_the_fermi_level_per_eV_per_atom_of_its_element": {"Ca 3d": 0.28, "Ir 5d": 0.65, "As 4s": 0.026, "As 4p": 0.37}}, "structure": {"cell": {"a": 4.31, "b": 10.766, "c": 14.321}, "sites": [["Ca", "4c", 0, 0.1368, 0.25], ["Ca", "8f", 0, 0.4172, 0.1096], ["Ir", "8f", 0, 0.2968, 0.6008], ["As", "4c", 0, 0.8324, 0.25], ["As", "8f", 0, 0.1395, 0.0362]], "relaxed_in": "r²SCAN", "starting_structure": "a calculated one from the Alexandria database"}, "ground_state": {"method": "r²SCAN", "program": "our DFT code", "energy_above_hull_meV_per_atom": 66, "magnetic_order": "none"}, "notes_on_the_results": {"notes": ["Within 1.5 eV of the Fermi level the density of states, per eV and atom and averaged over about 0.1 eV, is highest (0.74) at −1.35 eV. Within 1.5 eV of the Fermi level it is lowest (0.31) at +0.50 eV."]}, "run_times": {"this_property": ["Our DFT code, r²SCAN single point with density of states, 2 runs (16 atoms, 243 k-points, 1,280-point k-mesh for the density of states): 41 to 42 s each on 16 vCPUs (AMD EPYC).", "Of these, the runs added for the analysis of the shells (methods run: r²SCAN) used 11 vCPU-minutes.", "Of these, the runs added for the analysis of the Fermi level (methods run: r²SCAN) used 11 vCPU-minutes.", "A calculation may also rest on runs that weren't added for it."]}}